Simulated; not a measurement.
{"formula": "Ac2IrHg", "space_group": "R-3m", "property": "Mössbauer parameters", "of": {"nucleus": "193Ir"}, "method": {"name": "r²SCAN", "program": "dft", "known_error": "These runs use's own PAW data, which differ from the ground state's."}, "notes": ["Spin–orbit coupling is left out, which can move the gradients at and beside Ir and Hg. In our tests it moved some heavy elements' by next to nothing, and Bi's in Bi₂Se₃ by over half."], "values": {"sites": {"Ir": {"isomer_shift_mm_per_s": 3.18, "quadrupole_splitting_mm_per_s": -1.28, "Vzz_1e21_V_per_m2": -8.32, "asymmetry": 0, "Vzz_axis": "along c"}}}, "structure": {"cell": {"a": 4.355, "c": 24.234}, "sites": [["Ac", "6c", 0, 0, 0.2666], ["Ir", "3a", 0, 0, 0], ["Hg", "3b", 0, 0, 0.5]], "relaxed_in": "r²SCAN", "starting_structure": "a calculated one from the Alexandria database"}, "ground_state": {"method": "r²SCAN", "program": "dft", "energy_above_hull_meV_per_atom": 0, "magnetic_order": "none"}, "notes_on_the_results": {"notes": ["The parameters are for atoms at rest. Velocities are for the γ ray of 73 keV. The splitting has the sign of eQVzz, for the ground level's tabulated quadrupole moment Q of +751 mb (Stone, IAEA, INDC(NDS)-0833, 2021).", "By Löwdin's projections in the DFT code, Ir's d orbitals hold 8.14 electrons, and dxy + dx²−y² − (dxz + dyz)/2 − dz² is −0.02, with z along the axis of Vzz. These counts move charge from anions to cations, so they compare only between sites with like neighbours, and to about 0.03 electron. A positive imbalance makes Vzz more positive, but uneven p orbitals, which aren't counted, often outweigh it.", "The isomer shift is against Ir metal, from the density at the nucleus by a straight line that is fitted to the measured shifts of 7 sites. So few sites make the known error itself unsure, and five of them are complex ions, which we calculated in salts of our own choice."]}, "run_times": {"this_property": ["r²SCAN single point with electric field gradients (4 atoms, 8,788 k-points): 3.8 min on 4 vCPUs (Intel Xeon).", "r²SCAN single point with electric field gradients on a coarser k-mesh as a check (4 atoms, 3,200 k-points): 88 s on 4 vCPUs (Intel Xeon).", "r²SCAN single point (4 atoms, 1,728 k-points): 59 s on 4 vCPUs (Intel Xeon).", "Together these used 25 vCPU-minutes."]}}